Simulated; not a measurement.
{"formula": "SrAu9Zn2", "space_group": "I4_1/amd", "property": "Mössbauer parameters", "of": {"nucleus": "197Au"}, "method": {"name": "r²SCAN", "program": "dft", "known_error": "Those of linear gold(I) were 11 to 38% too small, and those of square-planar gold(III) up to 1.9 mm/s off, most of all where the measured one is near zero."}, "notes": ["Spin–orbit coupling is left out, which can move the gradients at and beside Au. In our tests it moved some heavy elements' by next to nothing, and Bi's in Bi₂Se₃ by over half.", "Where the asymmetry is near 1, the signs and Vzz's axis say little."], "structure": {"origin_choice": 2, "cell": {"a": 11.211, "c": 7.219}, "sites": [["Sr", "4a", 0, 0.75, 0.125], ["Au", "4b", 0, 0.25, 0.375], ["Au", "32i", 0.1207, 0.0488, 0.1824], ["Zn", "8d", 0, 0, 0.5]], "relaxed_in": "r²SCAN", "starting_structure": "a calculated one from the Alexandria database"}, "values": {"sites": {"Au1": {"isomer_shift_mm_per_s": null, "quadrupole_splitting_mm_per_s": 0.74, "Vzz_1e21_V_per_m2": 6.96, "asymmetry": 0, "Vzz_axis": "along c"}, "Au2": {"isomer_shift_mm_per_s": null, "quadrupole_splitting_mm_per_s": -1.25, "Vzz_1e21_V_per_m2": -10.6, "asymmetry": 0.83, "Vzz_axis": "at 25° to its shortest bond (to Au)"}}}, "ground_state": {"method": "r²SCAN", "program": "dft", "energy_above_hull_meV_per_atom": 15, "magnetic_order": "none"}, "notes_on_the_results": {"notes": ["The parameters are for atoms at rest. Velocities are for the γ ray of 77.3 keV. The splitting has the sign of eQVzz, for the ground level's tabulated quadrupole moment Q of +547 mb (Stone, IAEA, INDC(NDS)-0833, 2021). A site's number counts its element's sites in the structure's order.", "At Au1 the isomer shift comes out as −0.05 mm/s.", "At Au2 the isomer shift comes out as +1.24 mm/s.", "By Löwdin's projections in the DFT code, Au1's d orbitals hold 9.78 electrons, and dxy + dx²−y² − (dxz + dyz)/2 − dz² is 0.00, with z along the axis of Vzz; Au2's d orbitals hold 9.76 electrons, and dxy + dx²−y² − (dxz + dyz)/2 − dz² is +0.02, with z along the axis of Vzz. These counts move charge from anions to cations, so they compare only between sites with like neighbours, and to about 0.03 electron. A positive imbalance makes Vzz more positive, but uneven p orbitals, which aren't counted, often outweigh it.", "The isomer shift is against a source in Pt, from the density at the nucleus by a straight line that is fitted to the measured shifts of 12 sites. It misses those by nearly a fifth of their range, so the shift isn't given as a value."]}, "run_times": {"this_property": ["r²SCAN single point with electric field gradients (24 atoms, 384 k-points): 98 s on 4 vCPUs (Intel Xeon).", "r²SCAN single point with electric field gradients on a coarser k-mesh as a check (24 atoms, 256 k-points): 3.0 min on 4 vCPUs (Intel Xeon).", "r²SCAN single point (24 atoms, 256 k-points): 35 s on 16 vCPUs (Intel Xeon).", "Together these used 28 vCPU-minutes."]}}